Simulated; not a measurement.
{"step": "HCOOH* → HCOO* + H*", "covered_by": "(EtCp)*, 3 in the cell, or 1.9 a nm²", "abbreviations": {"EtCp": "ethylcyclopentadienyl, C7H9"}, "face": "Ru(0001)", "about": "Part of a network of reactions for the thermal atomic layer deposition of Ru on itself. The slab was cut from the crystal at rev-vdW-DF2's lattice (a = 2.711, c = 4.276 Å), and is 6.4 Å thick, with its lowest 50% of atoms held. In rev-vdW-DF2's tests of this slab with Cl, CO and an adatom, a finer k-mesh than the energies' moved an energy of adsorption by up to 0.01 eV (0.5%), a wider cell (where the site was the same) by 0.01 eV (0.6%), and more held layers by 0.07 eV (3.3%), where the percentages are of those energies' mean size.", "method": "Plane-wave PAW DFT in our DFT code. rev-vdW-DF2 made the structures and vibrations, from starts that learned potentials proposed, and r²SCAN+rVV10, optB88-vdW and RPBE are single points on those structures. optB88-vdW is close kin to rev-vdW-DF2, so their agreement shows little. RPBE has no dispersion, so it binds large fragments too weakly, to the slab and to each other. A star marks what is adsorbed. Energies are electronic, with no zero-point energy unless they say so. PET-MAD ran with D3 dispersion. The slab is Ru100, with its lowest 50 atoms held, in a cell of 1.59 nm² by 25 Å, with a dipole correction. Its k-mesh is 2×2 shifted for structures and 3×3 shifted for energies, which are extrapolated from a Gaussian smearing of 0.2 eV. Each energy had a search for lower electronic states. rev-vdW-DF2's also tested for a magnet, and the other methods have spin only where it found one. In a bond or a structure the slab's atoms are marked (s) and the layer's (l), and z is from the slab's highest atom under the layer alone. Atoms count as bonded within 1.22 times the sum of their covalent radii plus 0.1 Å, and hollows of different stacking aren't told apart. Wavenumbers are with the slab held still, so by the reduced mass the stretch of a bond to one of its atoms is too low, by up to about half where that atom is much the lighter. The layer is held still too, so the stretch of a heavy atom's bond to one of its light atoms can be several times too low. The layer's copies are spectators, and whatever the equation names is added to them. Every structure has that same count, which stay whole on the slab but are arranged anew, and its energy is taken against the layer alone, as its own search arranged it, which needn't be the lowest way. What is added can squeeze the spectators into the rest of a small cell, which can cost more than on a wide face at this coverage. Only a metal atom that is added, bare or in a complex, may bond to spectators, and not if one of its ligands is their like. Any other bond to one counts as another species, and so as another step. Whether such a layer would form, or last at a process's temperature, isn't tested here. Each reactant and product is at its lowest found, in a cell of its own with the whole layer.", "the_layer_alone_in_rev-vdW-DF2": {"copies_by_their_bonds": {"C to 1 Ru (×4); C to 2 Ru": 2, "C to 1 Ru (×5)": 1}}, "search": "The learned potential PET-MAD began 18 scans and 40 guesses with the bonds half made, tried tops in 64 further arrangements of the spectators, and refined the lowest. DFT tried 3 of its lowest paths, and a lower one may exist. Moves between sites, of the spectators too, are taken to be faster than the step.", "known_errors": ["Against 15 barriers of small molecules on Ru, Rh, Ir and NiAl, derived from measurements (three are those of functionals that match molecular beams, one of them RPBE), the mean absolute error was 0.41 eV (46% of the mean size) in rev-vdW-DF2, 0.50 (55%) in r²SCAN+rVV10, 0.35 (39%) in optB88-vdW and 0.16 (18%) in RPBE. On average rev-vdW-DF2 put the 7 from the gas 0.56 eV (77%) too low, the 5 splittings on the surface 0.29 eV (31%) too low and the 3 recombinations 0.28 eV (22%) too high. In rev-vdW-DF2, 29 differences between them of over 0.2 eV (0.87 on average) were 58% off, and 86% had the right sign. So rev-vdW-DF2 missed our pass mark (0.2 eV and 25%, with differences under 50% off and 85% right in sign). RPBE met it. Trends between faces are barely tested. No measured case had a halogen, a precursor or a large ligand, or was on Mo or a silicide.", "That check is of clean faces. Among spectators only two values were checked, water's binding among O on Ru and CO's barrier to burning among O on Rh (with 0.44 of a layer, against the measured 0.5), and the mean absolute error was 0.18 eV (20% of the mean size) in rev-vdW-DF2, 0.33 (37%) in r²SCAN+rVV10, 0.18 (21%) in optB88-vdW and 0.27 (30%) in RPBE. These are too few for a pass.", "A lower arrangement may exist. A fragment that is no step's reactant has seldom had such a start.", "Of 161 random states and tops on covered faces, a search twice as long from another seed found one lower by over 0.1 eV for 29 (18%), by 1.12 eV at most, and only a higher one for 25. It found one for 1 of the 2 that had none.", "In 14 random cases with no spin in the narrower cells, VASP's r²SCAN+rVV10 gave the saddles' heights over their two ends within 0.008 eV of this program's on average (1.0% of their mean size), and 0.04 eV at worst."], "outcome": "The top is a saddle that was converged on DFT's forces, with a negative curvature along its mode. DFT relaxations from its two sides gave the structures before and after it. Those could stop at 0.05 eV/Å, so either may be a shelf and no true minimum.", "top_above_the_reactants_eV": {"covered": {"rev-vdW-DF2": 0.14, "r²SCAN+rVV10": 0.15, "optB88-vdW": 0.16, "RPBE": 0.22, "range": "0.08 eV, 48% of their mean size (0.02 eV without RPBE)"}, "clean": {"rev-vdW-DF2": 0.31, "r²SCAN+rVV10": 0.32, "optB88-vdW": 0.33, "RPBE": 0.39}}, "top_above_the_free_molecule_eV": {"covered": {"rev-vdW-DF2": -0.61, "r²SCAN+rVV10": -0.77, "optB88-vdW": -0.69, "RPBE": 0.32, "range": "1.09 eV, 182% of their mean size (0.16 eV without RPBE)", "signs": "differ, but only by RPBE's"}, "clean": {"rev-vdW-DF2": -0.53, "r²SCAN+rVV10": -0.7, "optB88-vdW": -0.54, "RPBE": 0.2}}, "top_above_the_products_eV": {"covered": {"rev-vdW-DF2": 1.46, "r²SCAN+rVV10": 1.66, "optB88-vdW": 1.43, "RPBE": 1.2, "range": "0.46 eV, 32% of their mean size (0.23 eV without RPBE)"}, "clean": {"rev-vdW-DF2": 1.39, "r²SCAN+rVV10": 1.55, "optB88-vdW": 1.39, "RPBE": 1.24}}, "reaction_energy_eV": {"covered": {"rev-vdW-DF2": -1.32, "r²SCAN+rVV10": -1.51, "optB88-vdW": -1.27, "RPBE": -0.98, "range": "0.53 eV, 42% of their mean size (0.24 eV without RPBE)", "signs": "agree"}, "clean": {"rev-vdW-DF2": -1.07, "r²SCAN+rVV10": -1.23, "optB88-vdW": -1.06, "RPBE": -0.86}}, "rise_of_the_top_from_the_clean_face_eV": {"rev-vdW-DF2": -0.09, "r²SCAN+rVV10": -0.07, "optB88-vdW": -0.15, "RPBE": 0.12, "range": "0.27 eV, 251% of their mean size (0.08 eV without RPBE)", "signs": "differ, but only by RPBE's"}, "rates": {"about": "By transition-state theory, at kT/h over the highest in free energy of the top and the two sides, with no tunnelling, diffusion or count of equivalent paths. Where two fragments meet, a constant is per site, and is to be multiplied by both coverages. The adsorbate's atoms vibrate harmonically on a rigid slab, with imaginary modes and those under 50 cm⁻¹ raised to that, which understates the entropy of what is loosely bound. They leave out the layer's own vibrations and the entropy of its arrangements.", "°C": [200, 300, 400], "forward": {"rev-vdW-DF2_zero_point_change_to_the_top_eV": -0.16, "rev-vdW-DF2_prefactor_over_the_top_at_300_°C_per_s": "1.1e+13", "log10_rate_constant_per_s": {"rev-vdW-DF2": [13.0, 13.1, 13.1], "r²SCAN+rVV10": [13.0, 13.1, 13.1], "optB88-vdW": [13.0, 13.1, 13.1], "RPBE": [12.4, 12.6, 12.7], "range": [0.6, 0.5, 0.4], "range_without_RPBE": [0.0, 0.0, 0.0]}}, "backward": {"rev-vdW-DF2_zero_point_change_to_the_top_eV": -0.09, "rev-vdW-DF2_prefactor_over_the_top_at_300_°C_per_s": "4.9e+13", "log10_rate_constant_per_s": {"rev-vdW-DF2": [-1.2, 1.5, 3.4], "r²SCAN+rVV10": [-3.3, -0.2, 1.9], "optB88-vdW": [-0.7, 1.9, 3.7], "RPBE": [1.8, 4.0, 5.5], "range": [5.1, 4.2, 3.6], "range_without_RPBE": [2.6, 2.1, 1.8]}}, "from_the_gas": {"about": "Of an ideal gas that is trapped at every collision, and then either leaves or takes this step, on 15 sites a nm². It assumes a free way to where the path begins, which may be a ready hole in the layer, so the real chance may be orders of magnitude lower.", "collisions_per_site_and_s_at_10_Pa": [12000.0, 11000.0, 10000.0], "log10_chance_per_collision_if_the_way_in_is_free": {"rev-vdW-DF2": [0.0, 0.0, 0.0], "r²SCAN+rVV10": [0.0, 0.0, 0.0], "optB88-vdW": [0.0, 0.0, 0.0], "RPBE": [-5.7, -5.3, -4.9], "range": [5.7, 5.3, 4.9], "range_without_RPBE": [0.0, 0.0, 0.0]}}}, "in_rev-vdW-DF2": {"apart": {"HCOOH*": "O to 1 Ru", "H*": "H to 3 Ru", "HCOO*": "O to 1 Ru (×2)"}, "along_the_path": {"before": {"eV_against_the_top_on_the_structures_mesh": -0.13, "parting_O4–H5_Å": 1.05, "bonded": "O to 1 Ru"}, "top": {"eV_against_the_top_on_the_structures_mesh": 0.0, "parting_O4–H5_Å": 1.33, "bonded": "O to 1 Ru"}, "after": {"eV_against_the_top_on_the_structures_mesh": -1.11, "parting_O4–H5_Å": 2.47, "bonded": "O to 1 Ru (×2); H to 2 Ru"}}, "at_the_top": {"bonds_to_the_slab_Å": {"O1–Ru(s)": [2.15]}, "own_bonds_Å": {"O1–C2": 1.26, "C2–H3": 1.11, "C2–O4": 1.27}, "bader_charge_e": -0.42, "bader_charges_e": {"O1": -1.14, "C2": 1.58, "H3": 0.05, "O4": -1.09, "H5": 0.18}, "work_function_eV": {"the_layer_alone": 3.76, "with_it": 3.65}, "wavenumbers_cm-1": "1046i 63 100 117 227 285 289 643 670 884 957 1289 1336 1555 2887", "to_the_nearest_spectators_Å": ["O1–H(l) 2.48", "O4–H(l) 2.85", "C2–H(l) 3.49"], "structure_Å": "O1 0.00 0.00 2.09; C2 0.01 -0.94 2.93; H3 -0.03 -0.65 4.00; O4 0.05 -2.19 2.70; H5 0.04 -2.40 1.38; Ru(s) 0.05 -0.13 -0.06; H(l) -0.38 2.45 2.24; H(l) -0.22 -5.01 2.34; H(l) -3.44 -0.55 2.56"}}, "notes": ["Some of the clean face's values are from a cell of another width."], "doubts": ["The barrier to getting through the layer from the gas has no estimate here, and may be what limits this step."], "run_times": ["a search for a fragment's layers with the learned potential PET-MAD (244 atoms): 4,527 s on 16 vCPUs (AMD EPYC).", "anneals by molecular dynamics, and relaxations with a learned potential, and not DFT (148 atoms): 138 s on one shared H100.", "relaxations with a learned potential, and not DFT (148 atoms): 2 s on one shared H100.", "rev-vdW-DF2 relaxation of a slab in our DFT code, 4 runs (148 atoms): 525 to 856 s each on 16 vCPUs (AMD EPYC).", "rev-vdW-DF2 single point on a slab in our DFT code, with a search for lower electronic states, 4 runs (148 to 153 atoms): 71 to 1,253 s each on 16 vCPUs (AMD EPYC, Intel Xeon).", "a search for a fragment's poses with the learned potential PET-MAD (105 atoms): 618 s on 16 vCPUs (AMD EPYC).", "a search for a step's saddles with the learned potential PET-MAD, 2 runs (105 to 153 atoms): 1,082 to 1,707 s each on 16 vCPUs (Intel Xeon).", "a search for a fragment's poses among spectators with the learned potential PET-MAD (153 atoms): 745 s on 16 vCPUs (Intel Xeon).", "rev-vdW-DF2 search for a saddle and its ends in our DFT code, with the learned potential PET-MAD choosing the steps (153 atoms): 2,014 s on 16 vCPUs (AMD EPYC).", "r²SCAN+rVV10 single point on a slab in our DFT code, with a search for lower electronic states, 2 runs (148 to 153 atoms): 345 to 371 s each on 16 vCPUs (AMD EPYC).", "optB88-vdW single point on a slab in our DFT code, with a search for lower electronic states, 2 runs (148 to 153 atoms): 160 to 170 s each on 16 vCPUs (AMD EPYC, Intel Xeon).", "RPBE single point on a slab in our DFT code, with a search for lower electronic states, 2 runs (148 to 153 atoms): 97 to 195 s each on 16 vCPUs (AMD EPYC, Intel Xeon).", "rev-vdW-DF2 force constants of an adsorbate by finite differences in our DFT code (153 atoms): 1,425 s on 16 vCPUs (Intel Xeon)."]}